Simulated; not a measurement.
{"material": "amorphous SiO₂/largely crystalline HfO₂ with an oxide layer of Ba, at 3.6×10¹⁴ cations/cm²", "family": "thinner and thicker dipole layers between amorphous silica and largely crystalline hafnia", "design": {"dopant": "Ba", "codopant": null, "share": 50, "cations": 4}, "added_cations_1e14_per_cm2": {"Ba": 3.63}, "method": "Learned potentials made this structure. NEP89 quenched the two films, and PET-MAD relaxed them, and then, with every mass set to 25 u, melted the middle of the stack at 5000 K, held it at 3200 K for 4.5 ps, cooled it to 1400 K in 9 ps and then to 100 K, and relaxed it. r²SCAN at 500 eV (PAW, Γ point, dipole correction) then relaxed it for up to 12 steps, towards 0.12 eV/Å. Atoms tagged 0 stayed where the potentials put them, and those tagged 2 moved as one body. The undoped stacks' and crystalline oxides' values were calculated beforehand in the DFT code, with the same PAW files. A threshold shift is the vacuum step of a blank, which is the same stack with a layer of HfO₂, less this stack's. The blank's layer has as many cations as this one. What HSE06 adds to the blank is taken from a blank with eight. No cell was tested for whether bonds still join the silica to the hafnia.", "check_against_measurements": "At this dose the method failed its check. With La, Al and Y, mean shifts from the blank were 0.165 V off, where predicting no shift gives 0.166, though the three came out in the measured order. From the stack with no layer, which wasn't the check's zero, they were 0.05 V off. The measured values were interpolated or scaled from other doses, and the other elements and quantities are unchecked at this one. No measured shift was compared for Ba.", "limits": "There is no silicon channel, gate metal or fixed charge, and the layer was put at the interface by hand. The potentials have no explicit long-range electrostatics. PET-MAD's energies favour large dipoles more than r²SCAN's do, so it probably exaggerates differences between layers. The slab's free faces can set its gap. The melt's height is fixed by an assumed volume for each oxide, which the added thickness mostly repeats.", "note": "This is one small glass. Its step scatters from glass to glass by 0.6 to 1.2 V, depending on the layer, so only the mean of many is a prediction. A state's shares are as the DFT code divides it among the atoms, and another division would give other shares.", "zero_of_the_shifts": "The blank only adds HfO₂ to HfO₂, which should shift nothing, yet its vacuum step lies 0.21 ± 0.05 V from that of the stack with no layer, for an unknown cause. So the zero of these shifts is unsure by about that much, and those from the blank were mostly more negative than the measured ones.", "threshold_shift_of_all_cells_V": {"mean": -0.871, "standard_error": 0.087, "cells": 127, "mean_from_the_stack_with_no_layer": -0.658}, "r2SCAN": {"vacuum_step_hafnia_less_silica_eV": 0.003, "slab_gap_eV": 3.959, "highest_filled_state_shares": {"O": 0.94, "Si": 0.0, "Hf": 0.06, "Ba": 0.0}, "lowest_empty_state_shares": {"O": 0.67, "Si": 0.28, "Hf": 0.02, "Ba": 0.03}, "threshold_shift_V": -1.881, "largest_force_left_eV_per_angstrom": 0.103, "dopants": {"Ba": {"effective_coordination_number": 6.14, "oxygen_bond_angstrom": 2.792, "share_of_its_oxygens_on_Si": 0.52, "share_of_its_oxygens_on_Hf": 0.61}}, "Si_O_Si_bridges": 43, "oxygens_on_one_Si": 10, "O_O_bonds": 0}, "structure_from_the_learned_potentials": {"cell_angstrom": [10.5, 10.5, 28.0], "elements": "O Si Si O O Si Si O O Si O O O O O O Si Si O O O O O Si O O O O O Si O O Si Si Si O O O O O Si O Si O O Si O Si O O O O O O Si Si Si O Si O Si O O O O O Si Si Si O O O O O Hf O O O O O Hf O Hf O Hf O O O O Hf O O O O O Hf O Hf Hf O Hf O O Hf Hf O O O O Hf O O Hf O O Hf Hf O Hf Hf O Hf Hf O O O Hf O O O O Hf O Hf O O Hf Hf O O O O O O Ba O O O Ba O Ba Ba", "tags": "10001001011011011111001100001111101001110010110010011001110010110010011122221221212122121122222112222121121211221221121211111121211221122211111111111111", "positions_angstrom": [[2.063, 2.236, 10.758], [0.858, 0.258, 6.481], [0.683, 7.931, 6.133], [0.767, 7.976, 7.763], [4.853, 10.31, 17.172], [5.648, 7.048, 6.388], [1.409, 3.101, 6.546], [2.558, 4.692, 11.805], [6.904, 7.275, 5.336], [3.264, 9.898, 9.587], [1.298, 6.591, 12.938], [8.52, 2.298, 8.009], [6.39, 10.351, 12.456], [8.76, 0.419, 11.636], [2.857, 6.079, 7.853], [6.45, 9.15, 9.441], [3.238, 3.363, 11.211], [7.25, 1.031, 11.748], [0.136, 9.369, 12.477], [3.187, 8.624, 8.529], [10.346, 3.455, 6.288], [1.143, 9.414, 5.599], [1.811, 9.643, 10.221], [1.476, 5.95, 11.508], [4.306, 6.373, 5.732], [8.108, 4.556, 6.787], [7.948, 8.412, 7.42], [8.141, 2.042, 5.536], [9.993, 9.372, 9.693], [7.831, 2.745, 9.423], [4.606, 4.301, 16.434], [2.198, 6.822, 10.306], [7.62, 7.138, 12.085], [8.178, 8.204, 5.799], [9.578, 9.501, 11.301], [1.36, 10.481, 8.004], [1.685, 6.778, 5.605], [3.526, 0.893, 8.993], [8.563, 8.22, 11.39], [4.319, 9.451, 10.746], [8.206, 0.493, 6.089], [6.148, 6.028, 7.536], [6.911, 1.352, 18.311], [6.993, 0.261, 7.184], [5.048, 2.07, 14.643], [5.42, 8.303, 10.366], [1.627, 2.932, 8.133], [8.802, 3.104, 6.612], [0.1, 5.439, 10.803], [5.395, 8.51, 7.117], [6.852, 3.969, 9.038], [8.949, 3.49, 10.366], [4.735, 7.006, 9.666], [9.749, 0.4, 6.603], [2.838, 5.842, 6.259], [2.686, 2.3, 9.202], [9.064, 5.118, 10.456], [8.07, 5.665, 11.637], [6.639, 9.308, 7.852], [1.596, 1.596, 5.913], [5.436, 2.959, 13.328], [2.412, 4.269, 5.973], [6.07, 7.659, 11.706], [7.012, 1.596, 10.221], [9.667, 7.594, 5.61], [8.064, 9.692, 5.094], [3.218, 7.05, 9.077], [0.899, 9.18, 8.854], [7.376, 5.182, 8.104], [8.54, 5.841, 9.068], [5.408, 4.519, 13.487], [3.758, 3.481, 9.653], [4.677, 6.611, 21.094], [4.347, 8.36, 22.905], [3.198, 10.11, 22.479], [7.156, 4.861, 22.859], [4.118, 8.836, 14.167], [9.6, 8.363, 22.902], [7.198, 10.114, 20.9], [3.445, 1.769, 18.591], [0.535, 1.361, 21.373], [2.766, 5.884, 17.912], [5.791, 4.86, 21.381], [8.172, 8.568, 18.705], [3.201, 3.11, 22.477], [1.904, 4.866, 22.855], [8.326, 1.647, 19.07], [7.204, 6.605, 20.898], [8.44, 4.665, 18.994], [9.487, 10.206, 18.746], [4.674, 3.111, 21.086], [4.673, 10.113, 21.095], [9.926, 6.614, 21.09], [1.902, 1.361, 22.845], [9.599, 4.866, 22.906], [1.418, 7.389, 17.919], [5.739, 1.039, 19.349], [8.454, 6.611, 22.482], [5.789, 1.363, 21.384], [9.597, 1.356, 22.901], [8.453, 3.112, 22.488], [1.815, 7.908, 15.971], [1.949, 3.115, 20.893], [2.687, 3.785, 18.836], [4.281, 2.201, 16.546], [7.205, 3.111, 20.901], [5.344, 8.678, 19.197], [9.925, 3.115, 21.097], [0.336, 1.364, 19.247], [9.685, 3.173, 18.798], [9.919, 10.111, 21.084], [7.158, 8.36, 22.851], [8.633, 6.59, 18.768], [1.949, 10.108, 20.892], [1.953, 6.61, 20.893], [4.892, 5.777, 17.661], [6.45, 8.732, 17.506], [4.344, 1.365, 22.905], [6.053, 8.91, 13.779], [3.201, 6.61, 22.48], [2.315, 3.095, 16.892], [3.428, 9.168, 16.115], [3.966, 10.319, 19.055], [7.499, 7.386, 13.662], [0.265, 8.488, 19.267], [6.853, 6.615, 17.724], [0.54, 4.865, 21.378], [4.212, 2.573, 12.219], [1.906, 8.363, 22.85], [4.737, 7.596, 16.566], [2.697, 9.071, 18.103], [8.452, 10.11, 22.481], [7.155, 1.365, 22.86], [0.926, 1.497, 16.414], [7.55, 0.052, 17.547], [4.346, 4.856, 22.9], [0.539, 8.364, 21.374], [5.787, 8.362, 21.381], [10.337, 10.337, 16.981], [10.081, 6.69, 17.389], [2.799, 0.64, 15.807], [0.775, 4.477, 19.212], [0.345, 1.433, 14.608], [6.891, 9.319, 15.431], [2.043, 0.444, 12.993], [6.297, 2.324, 17.184], [4.549, 4.648, 19.238], [9.866, 2.742, 16.892], [8.148, 1.437, 15.264], [6.906, 2.306, 12.755], [10.108, 7.823, 14.631], [3.474, 5.827, 14.407]]}, "structure_after_r2SCAN": {"cell_angstrom": [10.5, 10.5, 28.0], "elements": "O Si Si O O Si Si O O Si O O O O O O Si Si O O O O O Si O O O O O Si O O Si Si Si O O O O O Si O Si O O Si O Si O O O O O O Si Si Si O Si O Si O O O O O Si Si Si O O O O O Hf O O O O O Hf O Hf O Hf O O O O Hf O O O O O Hf O Hf Hf O Hf O O Hf Hf O O O O Hf O O Hf O O Hf Hf O Hf Hf O Hf Hf O O O Hf O O O O Hf O Hf O O Hf Hf O O O O O O Ba O O O Ba O Ba Ba", "tags": "10001001011011011111001100001111101001110010110010011001110010110010011122221221212122121122222112222121121211221221121211111121211221122211111111111111", "positions_angstrom": [[2.199, 2.268, 10.696], [0.858, 0.258, 6.481], [0.683, 7.931, 6.133], [0.767, 7.976, 7.763], [5.566, 10.98, 16.782], [5.648, 7.048, 6.388], [1.409, 3.101, 6.546], [2.667, 4.732, 11.674], [6.904, 7.275, 5.336], [3.322, 9.881, 9.514], [1.37, 6.584, 12.886], [8.52, 2.298, 8.009], [6.55, 10.371, 12.357], [8.915, 0.514, 11.587], [2.857, 6.079, 7.853], [6.501, 9.139, 9.435], [3.373, 3.431, 11.063], [7.371, 1.044, 11.655], [0.332, 9.585, 12.504], [3.247, 8.612, 8.465], [10.346, 3.455, 6.288], [1.143, 9.414, 5.599], [1.876, 9.629, 10.165], [1.544, 5.957, 11.45], [4.306, 6.373, 5.732], [8.108, 4.556, 6.787], [7.948, 8.412, 7.42], [8.141, 2.042, 5.536], [10.036, 9.34, 9.744], [7.852, 2.758, 9.415], [5.455, 4.821, 16.114], [2.218, 6.878, 10.262], [7.729, 7.153, 12.163], [8.178, 8.204, 5.799], [9.719, 9.577, 11.37], [1.36, 10.481, 8.004], [1.685, 6.778, 5.605], [3.559, 0.879, 8.901], [8.748, 8.281, 11.631], [4.367, 9.478, 10.697], [8.206, 0.493, 6.089], [6.148, 6.028, 7.536], [7.743, 2.078, 17.844], [6.993, 0.261, 7.184], [5.343, 2.436, 14.35], [5.488, 8.322, 10.408], [1.627, 2.932, 8.133], [8.802, 3.104, 6.612], [0.182, 5.424, 10.725], [5.395, 8.51, 7.117], [6.852, 3.969, 9.038], [8.976, 3.511, 10.337], [4.773, 7.027, 9.709], [9.749, 0.4, 6.603], [2.838, 5.842, 6.259], [2.749, 2.298, 9.133], [9.129, 5.136, 10.431], [8.203, 5.716, 11.637], [6.639, 9.308, 7.852], [1.596, 1.596, 5.913], [5.692, 3.202, 12.976], [2.412, 4.269, 5.973], [6.221, 7.715, 11.708], [7.082, 1.529, 10.112], [9.667, 7.594, 5.61], [8.064, 9.692, 5.094], [3.273, 7.063, 9.065], [0.899, 9.18, 8.854], [7.376, 5.182, 8.104], [8.547, 5.844, 9.052], [5.563, 4.764, 13.009], [3.82, 3.508, 9.476], [5.576, 7.394, 20.653], [5.246, 9.143, 22.464], [4.097, 10.894, 22.038], [8.055, 5.644, 22.418], [4.447, 9.427, 13.937], [10.499, 9.147, 22.461], [8.097, 10.897, 20.458], [4.21, 2.456, 18.258], [1.433, 2.144, 20.931], [3.62, 6.481, 17.301], [6.69, 5.643, 20.939], [9.012, 9.26, 18.251], [4.1, 3.894, 22.035], [2.802, 5.649, 22.414], [9.159, 2.409, 18.573], [8.103, 7.388, 20.456], [9.201, 5.334, 18.6], [10.263, 10.924, 18.356], [5.573, 3.894, 20.645], [5.572, 10.897, 20.653], [10.824, 7.398, 20.648], [2.801, 2.144, 22.404], [10.498, 5.649, 22.464], [2.152, 7.911, 17.701], [6.564, 1.817, 18.891], [9.353, 7.394, 22.041], [6.688, 2.146, 20.943], [10.496, 2.14, 22.459], [9.352, 3.895, 22.046], [2.349, 8.517, 15.798], [2.848, 3.898, 20.452], [3.559, 4.495, 18.401], [5.075, 2.688, 16.268], [8.103, 3.895, 20.46], [6.208, 9.421, 18.812], [10.824, 3.898, 20.656], [1.18, 2.151, 18.787], [10.536, 3.936, 18.354], [10.818, 10.894, 20.643], [8.057, 9.144, 22.41], [9.3, 7.261, 18.5], [2.848, 10.891, 20.451], [2.852, 7.394, 20.451], [5.712, 6.42, 17.143], [7.269, 9.441, 17.104], [5.242, 2.149, 22.464], [6.409, 9.035, 13.894], [4.1, 7.393, 22.039], [3.122, 3.759, 16.443], [3.982, 9.731, 15.876], [4.754, 10.973, 18.7], [7.58, 7.322, 13.746], [1.107, 9.284, 18.847], [7.62, 7.311, 17.35], [1.439, 5.648, 20.937], [4.445, 2.656, 11.968], [2.805, 9.146, 22.408], [5.651, 8.333, 15.968], [3.603, 9.499, 17.911], [9.351, 10.893, 22.04], [8.054, 2.148, 22.419], [1.652, 2.214, 16.036], [8.333, 0.728, 17.148], [5.244, 5.64, 22.458], [1.437, 9.148, 20.933], [6.686, 9.145, 20.939], [10.986, 11.116, 16.56], [10.811, 7.276, 17.18], [3.362, 1.125, 15.669], [1.668, 5.295, 18.76], [1.13, 2.145, 14.208], [7.764, 9.808, 15.041], [2.502, 0.479, 12.835], [7.136, 2.917, 16.618], [5.381, 5.458, 18.814], [10.687, 3.591, 16.448], [9.008, 1.86, 14.756], [7.126, 2.444, 12.506], [10.397, 8.012, 14.593], [3.504, 5.634, 14.409]]}, "run_times": ["melt and quench of 2 cells with the learned potential PET-MAD, 64 runs (152 atoms): 2,449 to 5,325 s each on 4 vCPUs (AMD EPYC, Intel Xeon).", "r²SCAN relaxation, 127 runs (152 atoms): 85 to 1,193 s each on 16 vCPUs (AMD EPYC, Intel Xeon).", "HSE06 single point, 4 runs (152 atoms): 328 to 542 s each on 16 vCPUs (AMD EPYC)."]}